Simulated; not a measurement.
{"formula": "Ge3N4", "space_group": "P6_3/m", "property": "relaxed structure and ground state", "method": {"name": "BEEF-vdW", "program": "VASP 6.6.1", "in_general": "The crystal is relaxed with density functional theory in VASP, a plane-wave PAW code, using BEEF-vdW, a nonlocal van der Waals functional that was trained on molecules, solids and surfaces, with spin. DFT starts from a learned potential's guess (PET-MAD or PET-OMat) where that lies near the starting structure, and from the starting structure too where the guess goes far. A few collinear magnetic orders are tried wherever a moment survives, and the relaxation keeps the starting symmetry unless such an order lowers it. All this is at 0 K, for perfectly ordered crystals, without zero-point energy, spin–orbit coupling or a Hubbard U. VASP gives the energies, forces and stresses, and our own optimiser moves the atoms and the cell, with the stress corrected for the finite cutoff."}, "structure": {"cell": {"a": 8.139, "c": 3.12}, "sites": [["Ge", "6h", 0.1712, 0.4061, 0.25], ["N", "2c", "1/3", "2/3", 0.25], ["N", "6h", 0.3306, 0.3027, 0.25]], "relaxed_in": "BEEF-vdW", "starting_structure": "a calculated one from the Materials Project", "before_relaxation": {"space_group": "P6_3/m", "cell": {"a": 8.051, "c": 3.084}, "sites": [["Ge", "6h", 0.1709, 0.4063, 0.25], ["N", "2c", "1/3", "2/3", 0.25], ["N", "6h", 0.3304, 0.3031, 0.25]]}}, "values": {"volume_Å3_per_atom": 12.79, "density_g_per_cm3": 5.08, "formation_energy_eV_per_atom": 0.051, "band_gap_eV": 1.8, "least_direct_gap_eV": 1.8, "magnetic_order": "none"}, "notes_on_the_results": {"notes": ["Relaxed Ge₃N₄: space group P6_3/m, 14 atoms in the primitive cell, 12.79 Å³ per atom, 5.08 g/cm³", "Neighbours: Ge has 4 N (1 at 1.85, 2 at 1.86 and 1 at 1.87 Å) [GeN₄ tetrahedron, angles 105 to 114°]. N1 has 3 Ge at 1.85 Å. N2 has 3 Ge (2 at 1.86 and 1 at 1.87 Å). The shortest Ge–Ge distance is 3.12 Å.", "Formation energy: 0.051 eV per atom, from Ge (space group Fd-3m) and N₂ molecules.", "Magnetism: no moments survive from a start with parallel spins.", "Band gap (BEEF-vdW): 1.80 eV, direct, at Γ."]}, "run_times": {"this_calculation": ["VASP, BEEF-vdW single point, 2 runs (14 atoms): 65 s (54 k-points, spin-polarised, light settings) and 1.9 min (160 k-points) on 16 vCPUs.", "The learned potential PET-OMat, finite-difference Hessian to precondition DFT's relaxation (14 atoms): 11 s on 4 vCPUs (AMD EPYC).", "VASP, BEEF-vdW relaxation (14 atoms, 54 k-points, 3 steps): 2.1 min on 16 vCPUs (AMD EPYC).", "VASP, BEEF-vdW single point with band energies (14 atoms, 72 k-points, bands at 70 k-points): 2.0 min on 16 vCPUs (Intel Xeon).", "Together these used 1.9 vCPU-hours."]}}